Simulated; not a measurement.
{"material": "BaPtP", "space_group": "P2_13 (198)", "method": "Plane-wave PAW DFT in our DFT code, on a perfect, fully ordered crystal, which may really be disordered, or stable only at another pressure or temperature. The main method, r²SCAN, relaxed it at 0 K within its space group, and searched its primitive cell for a lower electronic or magnetic state. Its Fermi surface is in r²SCAN, PBEsol, LAK (the meta-GGA of Lebeda, Aschebrock and Kümmel), HSE06 and r²SCAN with spin–orbit coupling, all from that structure and any moments, with no further search. Spin–orbit coupling is left out unless it's named. The interpolated bands were cut into sheets at a row of energies, for a thermal mean at 295 K, and Chambers's formula was summed over the electrons' semiclassical orbits on them, without magnetic breakdown. Except in any section on phonons, the scattering isn't calculated. Every state is assumed to have either the same mean free path λ or the same relaxation time, whose size then cancels from the weak-field Hall coefficient.", "definitions": "The Hall tensor R is that of E = (R B) × J, and is negative for electrons. Its mean is a third of its trace. The Hall density is 1/|eR|, from that mean, and counts the carriers only for a single round pocket. ρλ is the resistivity times an equal path, and its mean is that of the mean conductivity. The Hall mobility is the size of the mean R over the mean resistivity, so in an anisotropic metal it mixes directions. It's left out where the anisotropy is extreme, or puts it above the mobility for every choice of axes. The ballistic conductance is per area of the named plane. x lies along a, y in the plane of a and b, and z at right angles to both.", "tests": "Our tests, as shares of a Hall tensor's largest component (or of 0.5e-10 m³/C, if that is more), for assumed scattering: in the main method, finer meshes and sheets moved about 4,000 metals' tensors at 0 K by a median 0.3%, about one in 100 by over 10%, and the worst by 56%. Our own sum over the triangles stands in for the orbits where the usual sheets failed, where ρλ differs over tenfold between directions, or where the tensors at 0 and 295 K lie very far apart. In PBEsol, VASP with BoltzTraP2 repeated 131 cells of up to 8 atoms within a median 2.5% for equal paths and 5% for equal times, though a tenth were over about 20% off, and the worst 73%. The finer settings moved the mean transverse magnetoresistance at 100 T nm by a median 0.3% of itself and up to 20%, where it's over 0.001%. HSE06's k-mesh is twice as coarse as the others', and neither it nor the phonons' meshes were tested.", "lab_check": "Our Hall coefficients missed their lab check, which was fixed beforehand for equal paths. In 15 nonmagnetic compounds at room temperature, two of them silicides and none an aluminide, the main method's differed from the measured ones by a median 59%, with one sign wrong, and 5 of 14 elements' signs were wrong too. For equal times the compounds' differed by 57%, with no sign wrong. With the phonons' own scattering they differed by 39%, with no sign wrong, in the 14 that gave a value. Most of the measurements are of films or were read off figures, and three doubtful ones were left out. Other studies of three of our worst misses, which we looked for only afterwards, differ from those used by up to tenfold and lie nearer to ours, so these figures may overstate our errors up to twofold.", "series": ["Crystals in P2_13 with 4 Ba, 4 Pt and 4 X in the primitive cell: Hall coefficients"], "doubts": ["Some of these results are doubtful; see the notes after them."], "with_the_phonons'_scattering": "Its phonons weren't calculated, so its stability is unchecked too.", "Hall_coefficient_at_295_K_for_assumed_scattering_1e-10_m3_C": {"r²SCAN": {"equal_mean_free_paths": 21.6, "equal_relaxation_times": -5.6}, "PBEsol": {"equal_mean_free_paths": 20.3, "equal_relaxation_times": -2.38}, "LAK": {"equal_mean_free_paths": 21.6, "equal_relaxation_times": -7.38}, "HSE06": {"equal_mean_free_paths": 28.7, "equal_relaxation_times": -6.03}, "r²SCAN with spin–orbit coupling": {"equal_mean_free_paths": 16.6, "equal_relaxation_times": -12.6}}, "its_mean_for_equal_paths": {"sign": "All 5 methods with a value have it positive, though they share that assumption.", "range_across_methods_1e-10_m3_C": 12.1, "as_percent_of_their_mean_size": 56.0, "equal_times_give_the_opposite_sign_in": ["r²SCAN", "PBEsol", "LAK", "HSE06", "r²SCAN with spin–orbit coupling"]}, "by_band_in_r²SCAN_for_equal_paths": {"about": "The bands near the Fermi level, upwards in energy, but for those with next to no part. Two that a screw axis sticks together on a face of the zone count as one.", "bands": [{"percent_of_the_conductivity": 58.3, "part_of_the_mean_Hall_coefficient_1e-10_m3_C": 44.4}, {"percent_of_the_conductivity": 41.7, "part_of_the_mean_Hall_coefficient_1e-10_m3_C": -22.9}]}, "magnetoresistance": {"about": "The rise of the resistivity in a field, in % and to no finer than 0.001, for equal paths. It depends only on the field times the path. A mean is over fields and currents along x, y and z. These values have no lab check.", "transverse_mean": {"r²SCAN": {"100 T nm": 2.3, "1000 T nm": 140.0}, "PBEsol": {"100 T nm": 2.2, "1000 T nm": 130.0}, "LAK": {"100 T nm": 2.3, "1000 T nm": 130.0}, "HSE06": {"100 T nm": 2.6, "1000 T nm": 150.0}, "r²SCAN with spin–orbit coupling": {"100 T nm": 2.1, "1000 T nm": 110.0}}, "longitudinal_mean": {"r²SCAN": {"100 T nm": 0.5, "1000 T nm": 6.9}, "PBEsol": {"100 T nm": 0.39, "1000 T nm": 5.9}, "LAK": {"100 T nm": 0.55, "1000 T nm": 7.1}, "HSE06": {"100 T nm": 0.75, "1000 T nm": 9.4}, "r²SCAN with spin–orbit coupling": {"100 T nm": 0.41, "1000 T nm": 6.3}}}, "Fermi_surface": {"r²SCAN": {"rho_lambda_1e-16_ohm_m2": 54.5, "mean_speed_1e5_m_s": 3.11, "ballistic_conductance_1e15_S_m2": {"(001)": 0.136, "(110)": 0.138, "(111)": 0.139}}, "PBEsol": {"rho_lambda_1e-16_ohm_m2": 52.6, "mean_speed_1e5_m_s": 3.0, "ballistic_conductance_1e15_S_m2": {"(001)": 0.142, "(110)": 0.143, "(111)": 0.144}}, "LAK": {"rho_lambda_1e-16_ohm_m2": 54.3, "mean_speed_1e5_m_s": 3.12, "ballistic_conductance_1e15_S_m2": {"(001)": 0.136, "(110)": 0.138, "(111)": 0.14}}, "HSE06": {"rho_lambda_1e-16_ohm_m2": 61.1, "mean_speed_1e5_m_s": 3.51, "ballistic_conductance_1e15_S_m2": {"(001)": 0.121, "(110)": 0.123, "(111)": 0.124}}, "r²SCAN with spin–orbit coupling": {"rho_lambda_1e-16_ohm_m2": 59.0, "mean_speed_1e5_m_s": 2.83, "ballistic_conductance_1e15_S_m2": {"(001)": 0.125, "(110)": 0.127, "(111)": 0.129}}}, "at_0_K": {"Hall_coefficient_1e-10_m3_C": {"r²SCAN": {"equal_mean_free_paths": 27.2, "equal_relaxation_times": -1.1}, "PBEsol": {"equal_mean_free_paths": 25.5, "equal_relaxation_times": 1.84}, "LAK": {"equal_mean_free_paths": 27.3, "equal_relaxation_times": -2.78}, "HSE06": {"equal_mean_free_paths": 35.2, "equal_relaxation_times": -1.12}, "r²SCAN with spin–orbit coupling": {"equal_mean_free_paths": 30.1, "equal_relaxation_times": -8.8}}, "largest_change_of_a_component_with_finer_meshes_and_sheets_in_r²SCAN": {"equal_mean_free_paths": {"1e-10_m3_C": 0.069, "percent_of_the_largest_component": 0.3}, "equal_relaxation_times": {"1e-10_m3_C": 0.018, "percent_of_the_largest_component": 1.7}}}, "copper_calculated_likewise": {"Hall_coefficient_at_295_K_1e-10_m3_C": {"with_the_phonons'_scattering": {"r²SCAN": -0.399, "PBEsol": -0.389, "RPBE": -0.477}, "equal_mean_free_paths": {"r²SCAN": -0.357, "PBEsol": -0.358, "LAK": -0.35, "HSE06": -0.375}, "equal_relaxation_times": {"r²SCAN": -0.452, "PBEsol": -0.453, "LAK": -0.444, "HSE06": -0.472}}, "transverse_magnetoresistance_at_100_T_nm_percent": {"r²SCAN": 0.027, "PBEsol": 0.027, "LAK": 0.027, "HSE06": 0.028}}, "structure_in_r²SCAN": {"conventional_cell": {"lengths_A": [6.5695, 6.5695, 6.5695], "angles_deg": [90.0, 90.0, 90.0]}, "primitive_vectors_A": [[6.5695, 0.0, 0.0], [0.0, 6.5695, 0.0], [0.0, 0.0, 6.5695]], "fractional_sites": [["Ba", 0.1118, 0.1118, 0.1118], ["Ba", 0.3882, 0.8882, 0.6118], ["Ba", 0.8882, 0.6118, 0.3882], ["Ba", 0.6118, 0.3882, 0.8882], ["Pt", 0.4002, 0.4002, 0.4002], ["Pt", 0.0998, 0.5998, 0.9002], ["Pt", 0.5998, 0.9002, 0.0998], ["Pt", 0.9002, 0.0998, 0.5998], ["P", 0.8344, 0.8344, 0.8344], ["P", 0.6656, 0.1656, 0.3344], ["P", 0.1656, 0.3344, 0.6656], ["P", 0.3344, 0.6656, 0.1656]]}, "notes_on_the_results": {"doubts": ["In HSE06 the program warned of a possible lower state, with a gap or unpaired spins, though true metals can get that warning too. None was searched for.", "The mean Hall coefficient's sign depends on the scattering: r²SCAN's for equal paths is the opposite of that for equal times, and so may be wrong."]}, "run_times": ["r²SCAN relaxation of the crystal, with a search for lower electronic states, in our DFT code (12 atoms): 146 s on 32 vCPUs (Intel Xeon).", "r²SCAN Fermi sheets at 295 K, with their orbits in a magnetic field, in our DFT code (12 atoms): 48 s on 16 vCPUs (Intel Xeon).", "r²SCAN Fermi sheets at 0 K, with their orbits in a magnetic field, in our DFT code, 2 runs (12 atoms): 44 to 50 s each on 16 vCPUs (AMD EPYC, Intel Xeon).", "PBEsol Fermi sheets at 295 K, with their orbits in a magnetic field, in our DFT code (12 atoms): 60 s on 16 vCPUs (Intel Xeon).", "PBEsol Fermi sheets at 0 K, with their orbits in a magnetic field, in our DFT code (12 atoms): 14 s on 16 vCPUs (AMD EPYC).", "LAK Fermi sheets at 295 K, with their orbits in a magnetic field, in our DFT code (12 atoms): 74 s on 16 vCPUs (Intel Xeon).", "LAK Fermi sheets at 0 K, with their orbits in a magnetic field, in our DFT code (12 atoms): 47 s on 16 vCPUs (Intel Xeon).", "HSE06 Fermi sheets at 295 K, with their orbits in a magnetic field, in our DFT code (12 atoms): 136 s on 16 vCPUs (AMD EPYC 9755).", "HSE06 Fermi sheets at 0 K, with their orbits in a magnetic field, in our DFT code (12 atoms): 124 s on 16 vCPUs (Intel Xeon).", "r²SCAN with spin–orbit coupling Fermi sheets at 295 K, with their orbits in a magnetic field, in our DFT code (12 atoms): 259 s on 16 vCPUs (Intel Xeon).", "r²SCAN with spin–orbit coupling Fermi sheets at 0 K, with their orbits in a magnetic field, in our DFT code (12 atoms): 144 s on 16 vCPUs (AMD EPYC 9755)."]}